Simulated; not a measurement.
{"formula": "La3Te4", "space_group": "I-43d", "property": "the band gap in LAK, TASK, mTASK or HLE17, semilocal stand-ins for a hybrid", "method": {"name": "a meta-GGA made for gaps, starting from the crystal as relaxed in r²SCAN+rVV10", "program": "VASP 6.6.1", "settings": {"functional": "mTASK"}, "run_in": "mTASK", "in_general": "Each meta-GGA is self-consistent on the ground state's structure and magnetic order, without spin–orbit coupling. In our tests against measured gaps, mean errors for s–p semiconductors and wide-gap insulators were: TASK +0.1 and −0.5 eV, mTASK +0.4 and +0.5, LAK −0.2 and −2.4, HLE17 −0.3 and −1.7, and r²SCAN −0.6 and −2.5. All were low for oxides with empty d shells, and TASK averaged −0.7 in oxides and fluorides. VASP gives the levels, and our own scripts find the band edges. Any check in GPAW calls Libxc through a wrapper of our own for LAK and HLE17, and makes some of its PAW files afresh."}, "values": {"band_gap_in_mTASK_in_eV": 0, "excess_of_the_least_direct_gap_over_the_band_gap_in_mTASK_in_eV": null}, "structure": {"cell": {"a": 9.658}, "sites": [["La", "12a", 0.375, 0, 0.25], ["Te", "16c", 0.0755, 0.0755, 0.0755]], "relaxed_in": "r²SCAN+rVV10", "starting_structure": "a measured one from the Crystallography Open Database"}, "notes_on_the_results": {"notes": ["Band gap in mTASK, by VASP, on the structure that r²SCAN+rVV10 gave: none, so it is a metal.", "Band gap in r²SCAN+rVV10 itself, by our DFT code in the ground state: none, so it is a metal."]}, "run_times": {"this_calculation": ["VASP, mTASK ground state and band-edge search (14 atoms, 4×4×4 k-mesh): 21 min on 16 vCPUs (Intel Xeon)."]}}